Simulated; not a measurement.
{"formula": "BaAsS3", "space_group": "P2_1/c", "property": "large polarons", "method": {"name": "r²SCAN+rVV10, by Fröhlich's model and Feynman's solution of it, from the band masses, the Born charges and the vibrations at Γ, with the response to a field in r²SCAN", "program": "dft", "known_error": "In our tests on six simple semiconductors and halides, the electrons' coupling lay within 20% of the value that follows from measurements in five (listed by Devreese, arXiv:cond-mat/0004497) and was half of it in CuCl (whose measured phonon we took from memory), and holes, edges of d or f bands and compounds of Pb, Bi or Po weren't tested."}, "notes": ["Spin–orbit coupling is left out. Where an edge is made of the levels of As, other than s levels, it can change that carrier's mass severalfold, and the other values change with the mass.", "Masses are in electron masses, at the polar phonons' energy from each band edge, and α is the Fröhlich coupling. The model leaves out short-range forces, which can trap a carrier whatever its α.", "Here k is in the reciprocal vectors of the cell that is given.", "The remaining notes are on the crystal's structure and ground state.", "The gap in r²SCAN+rVV10 is typically 20 to 30% too narrow, by our tests."], "structure": {"cell": {"a": 6.866, "b": 7.967, "c": 11.944, "beta": 123.69}, "sites": [["Ba", "4e", 0.2004, 0.1068, 0.247], ["As", "4e", 0.1303, 0.6149, 0.0685], ["S", "4e", 0.1118, 0.1971, 0.95], ["S", "4e", 0.2972, 0.6976, 0.9698], ["S", "4e", 0.3517, 0.5114, 0.2665]], "relaxed_in": "r²SCAN+rVV10", "starting_structure": "a calculated one from the Alexandria database"}, "values": {"electron_frohlich_coupling": 3.74, "electron_polaron_binding_meV": 90, "electron_polaron_mass_m_e": null, "hole_frohlich_coupling": 3.13, "hole_polaron_binding_meV": 75, "hole_polaron_mass_m_e": 4.0, "mean_longitudinal_polar_phonon_meV": 23}, "ground_state": {"method": "r²SCAN+rVV10", "program": "dft", "energy_above_hull_meV_per_atom": 5, "magnetic_order": "none"}, "notes_on_the_results": {"notes": ["ε∞ is 4.95 and ε₀ is 8.81, and 1/ε∞ − 1/ε₀, as a mean over directions, is 0.0883. The longitudinal polar modes that screen most lie between 12 and 56 meV. One mean stands for them only roughly.", "Electrons, at the zone-boundary point k = (0.5, 0, 0): the conductivity mass is 1.9, and α uses ⟨√m⟩² = 2.7. Summed over the polar modes, α is 3.74, and with a mean phonon of 23 meV the length √(ħ/2mω) is 7.8 Å. The polaron is bound by 89.9 meV, and its mass is 7.5. With the band's anisotropy, the coupling adds to the polaron's mass, to first order, as α = 5.75 would in a round band. By direction and band, the masses run from about 0.66 to 21 or more, so one mass stands for them only roughly. The polaron's mass counts as no value, since at so strong a coupling it rises steeply with any error in α, and the carrier may trap itself.", "Holes, at a point near k = (0.43, 0, −0.36): the conductivity mass is 1.9, and α uses ⟨√m⟩² = 2.0. Summed over the polar modes, α is 3.13, and with a mean phonon of 23 meV the length √(ħ/2mω) is 9.2 Å. The polaron is bound by 74.9 meV, and its mass is 4.0. With the band's anisotropy, the coupling adds to the polaron's mass, to first order, as α = 3.65 would in a round band. By direction and band, the masses run from about 0.80 to 3.9 or more, so one mass stands for them only roughly. The band is no ellipsoid, and by a rough estimate its warping could change the polaron's mass by a tenth to a fifth. Another valley at a point near k = (0, 0.38, 0), 0.06 eV further from the gap, is left out.", "Each band within 0.12 eV of an edge is calculated out to 0.4 Å⁻¹ from it, and interpolated smoothly between the calculated directions. The conductivity mass is from the carriers' mean squared speed in those bands, by Boltzmann's weights. Their kT is set to two fifths of the phonons' energy, so that a parabolic band's current would be carried at that energy.", "For the coupling and the range of masses, a band is taken as a parabola in each direction, which understates α and the polaron's mass where it flattens further out. Where it doesn't reach the phonons' energy, the parabola is fitted where it comes nearest to that, and is rough. In the coupling, a split-off band counts by its Boltzmann factor at 300 K, or is left out if it's over 0.04 eV away and flat in some direction. A polaron's mass is the conductivity mass times the factor that Feynman's whole solution gives for the ellipsoid that best fits its band."]}, "run_times": {"this_property": ["r²SCAN+rVV10 finite-difference Γ-point phonons with their ground state (20 atoms, 36 k-points): 3.5 min on 16 vCPUs (AMD EPYC).", "r²SCAN DFPT permittivity and Born charges with their ground state (20 atoms, 36 k-points, further k-points of its own for the field's response): 23 s on 16 vCPUs (AMD EPYC).", "r²SCAN+rVV10 single point with band energies, 7 runs (20 atoms, 24 k-points): from 6 s (bands at 9 k-points) to 26 s (bands at 105 k-points) on 16 vCPUs (AMD EPYC), summing to 87 s.", "r²SCAN+rVV10 single point with band energies (20 atoms, 24 k-points, bands at 1 k-point): 15 s on 4 vCPUs (AMD EPYC).", "Together these used 87 vCPU-minutes."]}}